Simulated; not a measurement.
{"formula": "Cd(H2PO2)2", "space_group": "C2/c", "property": "orbital make-up of the electronic states", "method": {"name": "r²SCAN+rVV10, with Löwdin's projections of the states", "program": "our DFT code", "known_error": "In our tests on 61 crystals, our DFT code and VASP agreed within 0.05 eV on a centre and 1 point on a share nine times in ten, but another choice of orbitals often changes a share by 10 to 60% of itself, and typically moves a centre by 0.1 eV, or by 0.3 for an early metal's d and 0.7 for a metal's p."}, "notes": ["Our DFT code projects the states on free atoms' orbitals, made orthogonal by Löwdin's method, and our own script averages over energy, so counts and shares are approximate.", "A shell's centre is the mean energy of the middle 80% of its filled states, over all its element's atoms, and its marks are the means around their 10% and 90% points. Its count includes its share of the bonds, so a formally empty shell has one too.", "What a shell has below the lowest energy that is counted, as in the 2s bands of N, O and F, is left out, so its count can be short.", "In our tests against measurement (in arXiv:1505.05245 and arXiv:2007.11150), r²SCAN put the d states of Zn and Cd 1.6 to 3.2 eV too high.", "Energies are from the valence-band top, and states are counted down to −12 eV, or −17 for Cd 4d. A shell may have gaps between its marks, so its centre is a mean and needn't be a level. Weight in a distant band can pull a mark far out, and the centre too.", "The shares of the highest filled and the lowest empty state are means over any states that are degenerate with them. Those within 0.3 eV can differ, since a flatter band nearby can outweigh that state.", "The remaining notes are on the crystal's structure and ground state.", "The gap in r²SCAN+rVV10 is typically 20 to 30% too narrow, by our tests."], "caution": "Some of these results are doubtful; see the notes after them.", "values": {"filled_shells": {"Cd 4d": {"electrons_per_atom": 9.9, "centre_eV": -5.58, "lower_mark_eV": -6.4, "upper_mark_eV": -3.3}, "H 1s": {"electrons_per_atom": 1.1, "centre_eV": -3.93, "lower_mark_eV": -8.9, "upper_mark_eV": -0.3}, "P 3p": {"electrons_per_atom": 1.9, "centre_eV": -4.9, "lower_mark_eV": -7.5, "upper_mark_eV": -2.8}, "O 2p": {"electrons_per_atom": 5.1, "centre_eV": -2.4, "lower_mark_eV": -6.1, "upper_mark_eV": -0.5}}, "shares_within_0.3_eV_of_the_valence_band_top_percent": {"O 2p": 65, "H 1s": 25, "Cd 4d": 5, "P 3p": 2, "the rest": 4}, "shares_within_0.3_eV_of_the_conduction_band_bottom_percent": {"P 3p": 24, "O 2p": 7, "H 1s": 2, "the rest": 67}, "shares_of_the_highest_filled_state_percent": {"O 2p": 65, "H 1s": 25, "Cd 4d": 5, "P 3p": 2, "the rest": 4}, "shares_of_the_lowest_empty_state_percent": {"P 3p": 20, "O 2p": 9, "H 1s": 1, "the rest": 69}}, "structure": {"cell": {"a": 15.118, "b": 5.468, "c": 6.397, "beta": 103.09}, "sites": [["Cd", "4e", 0, 0.1759, 0.25], ["H", "8f", 0.1706, 0.2114, 0.9423], ["H", "8f", 0.2215, 0.3005, 0.6512], ["P", "8f", 0.1427, 0.3095, 0.734], ["O", "8f", 0.0727, 0.1322, 0.6077], ["O", "8f", 0.1153, 0.4272, 0.246]], "relaxed_in": "r²SCAN+rVV10", "starting_structure": "a measured one from the Crystallography Open Database"}, "ground_state": {"method": "r²SCAN+rVV10", "program": "our DFT code", "energy_above_hull_meV_per_atom": 50, "magnetic_order": "none"}, "notes_on_the_results": {"notes": ["The rest of the states lies in shells that aren't named, such as most elements' outer s, or in no orbital, as between the atoms. At the conduction-band bottom it is so large that the named shells are a poor description. Most metals' empty p shells aren't projected on, so their neighbours' counts and shares take in part of that weight."]}, "run_times": {"this_property": ["Our DFT code, r²SCAN+rVV10 single point with density of states (22 atoms, 100 k-points, 1,089-point k-mesh for the density of states): 35 s on 16 vCPUs (AMD EPYC)."]}}